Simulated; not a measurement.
{"formula": "Ba2SrWO6", "space_group": "R-3", "property": "large polarons", "method": {"name": "r²SCAN, by Fröhlich's model and Feynman's solution of it, from the band masses, the Born charges and the vibrations at Γ", "program": "dft", "known_error": "In our tests on six simple semiconductors and halides, the electrons' coupling lay within 20% of the value that follows from measurements in five (listed by Devreese, arXiv:cond-mat/0004497) and was half of it in CuCl (whose measured phonon we took from memory), and holes, edges of d or f bands and compounds of Pb, Bi or Po weren't tested."}, "notes": ["Spin–orbit coupling is left out. Where the edge is made of the p, d or f levels of W, it can change a mass severalfold, and the other values change with the mass.", "Masses are in electron masses, at the polar phonons' energy from each band edge, and α is the Fröhlich coupling. The model leaves out short-range forces, which can trap a carrier whatever its α.", "Here k is in the reciprocal vectors of the cell that is given.", "The remaining notes are on the crystal's structure and ground state.", "In a wide-gap oxide of Ti, V, Nb, Ta, Mo or W, the gap in r²SCAN is typically 0 to 15% below the measured edge of absorption, by our tests."], "values": {"electron_frohlich_coupling": 3.23, "electron_polaron_binding_meV": 190, "electron_polaron_mass_m_e": 1.9, "hole_frohlich_coupling": null, "hole_polaron_binding_meV": null, "hole_polaron_mass_m_e": null, "mean_longitudinal_polar_phonon_meV": 56}, "structure": {"cell": {"a": 6.124, "c": 14.635}, "sites": [["Ba", "6c", 0, 0, 0.2525], ["Sr", "3a", 0, 0, 0], ["W", "3b", 0, 0, 0.5], ["O", "18f", 0.0443, 0.4613, 0.2426]], "relaxed_in": "r²SCAN", "starting_structure": "a calculated one from the Materials Project"}, "ground_state": {"method": "r²SCAN", "program": "dft", "energy_above_hull_meV_per_atom": 0, "magnetic_order": "none"}, "notes_on_the_results": {"notes": ["ε∞ is 4.10 and ε₀ is 28.4, and 1/ε∞ − 1/ε₀, as a mean over directions, is 0.207. The longitudinal polar modes that screen most lie between 23 and 86 meV. One mean stands for them only roughly.", "Electrons, at the zone-boundary point k = (0, 0.5, 1): the conductivity mass is 0.86, and α uses ⟨√m⟩² = 0.93. Summed over the polar modes, α is 3.23, and with a mean phonon of 56 meV the length √(ħ/2mω) is 8.5 Å. The polaron is bound by 190 meV, and its mass is 1.9. By direction and band, the masses run from about 0.63 to 2.3 or more, so one mass stands for them only roughly.", "Holes, at the zone-boundary point k = (0, 0.5, 1): the conductivity mass is 5.0, and α uses ⟨√m⟩² = 6.4. Summed over the polar modes, α is 8.46, and with a mean phonon of 56 meV the length √(ħ/2mω) is 3.3 Å. The polaron is bound by 591 meV, and its mass is 440. With the band's anisotropy, the coupling is taken to add to the polaron's mass as α = 9.57 would in a round band. By direction and band, the masses run from about 3.6 to 19 or more, so one mass stands for them only roughly. The polaron's binding and mass are unsure, since so strongly coupled a carrier may well trap itself and hop, which a large polaron's model doesn't describe. None of these numbers for the holes counts as a value, since in r²SCAN another valley, or a flat stretch of the band, lies within 0.05 eV of their edge, and the model leaves that out."]}, "run_times": {"this_property": ["r²SCAN DFPT Γ-point phonons, permittivity and Born charges with their ground state (10 atoms, 4×4×4 k-mesh, 4×4×4 k-mesh for the field's response in a reduced basis): 64 s on 16 vCPUs (AMD EPYC).", "r²SCAN single point with band energies (10 atoms, 4×4×4 k-mesh, bands at 189 k-points): 5 s on 16 vCPUs (AMD EPYC).", "r²SCAN single point with band energies, 2 runs (10 atoms, 4×4×4 k-mesh, bands at 22 k-points): 6 s each on 4 vCPUs (Intel Xeon).", "Together these used 19 vCPU-minutes."]}}